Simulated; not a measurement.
{"formula": "Mg8B5N10I", "space_group": "Imma", "property": "point defect", "of": {"defect": "C on N's site", "site": ["N", "16j", 0.1431, 0.1152, 0.0972]}, "method": {"name": "HSE06 supercell at one k-point, with the atoms held where r²SCAN left them after a search in PBEsol, and corrected for its size, with a higher spin's energy counted from its closed shell's by a second code", "program": "VASP 6.6.1, with our DFT code for the band gap and the permittivities, our DFT code for the energy of a higher spin against its closed shell, and pydefect 0.10.1 for the correction", "known_error": "Only two deep acceptors' levels were checked, which were 0.06 and 0.13 eV deeper than measured. None of those checks against measurement had a state whose energy was counted from its closed shell's by a second code, as one is here."}, "notes": ["VASP then ran HSE06 on three of the defect's structures and on the perfect cell, with the atoms held. Those are the states that were stable in r²SCAN or might become so, and the hybrid hasn't tested any other charge. The valence-band top is the perfect cell's highest level, moved by r²SCAN's step from its k-point to the true top, and the gap of 3.9 eV is HSE06's by our DFT code. These values leave out spin–orbit coupling, which hardly changes the ground state's gap.", "The remaining notes are on the crystal's structure and ground state.", "The gap in r²SCAN is typically 20 to 30% too narrow, by our tests."], "caution": "Some of these results are doubtful; see the notes after them.", "structure": {"cell": {"a": 9.347, "b": 13.526, "c": 11.18}, "sites": [["Mg", "8f", 0.2487, 0, 0], ["Mg", "8g", 0.25, 0.0657, 0.25], ["Mg", "8g", 0.25, 0.6452, 0.25], ["Mg", "8i", 0.2039, 0.25, 0.0252], ["B", "4e", 0, 0.25, 0.8463], ["B", "8h", 0, 0.0443, 0.6481], ["B", "8h", 0, 0.1138, 0.0994], ["N", "8i", 0.1425, 0.25, 0.8492], ["N", "16j", 0.1424, 0.0432, 0.65], ["N", "16j", 0.1431, 0.1152, 0.0972], ["I", "4e", 0, 0.25, 0.4031]], "relaxed_in": "r²SCAN", "starting_structure": "a measured one from the Crystallography Open Database"}, "values": {"host_band_gap_eV": 3.93, "stable_charges": [1, 0, -1], "transition_levels": [{"charges": "+1/0", "above_valence_band_eV": 0.51, "below_conduction_band_eV": 3.43}, {"charges": "0/-1", "above_valence_band_eV": 2.01, "below_conduction_band_eV": 1.92}]}, "ground_state": {"method": "r²SCAN", "program": "our DFT code", "energy_above_hull_meV_per_atom": 13, "magnetic_order": "none"}, "notes_on_the_results": {"notes": ["Charges from +1 to −1 were calculated, in a supercell of 96 atoms whose images lie 9.9 Å apart. There, at one mean-value k-point, away from Γ, VASP relaxed ten defect structures with PBEsol, and then, with r²SCAN, the best at each charge that the defect held. A relaxation stops, often at its first step in the second functional, once it is predicted to gain under 4 meV more in the first or 8 meV in the second, and that gain is counted. One that runs out of steps may have up to 50 meV left. The size correction (after Kumagai and Oba) uses a static permittivity of 5.2 to 7.2 by axis. Of three sites it is on the one that is lowest at a charge of −1, by 0.22 and 0.47 eV in PBEsol. Its other charges were started only there, and on another site its levels may differ.", "As the Fermi level rises through the gap, the defect's charge goes from +1 to 0, then −1. (+1/0) lies 0.51 eV above the valence-band top and 3.43 eV below the conduction-band bottom. (0/−1) lies 2.01 eV above the valence-band top and 1.92 eV below the conduction-band bottom.", "At a charge of −1, it has 1 B at 1.40 Å and 3 Mg at 2.07 to 2.13 Å, where N had 1 B at 1.34 Å and 3 Mg at 2.07 to 2.14 Å. At a charge of 0, with one unpaired electron and 64% of the atoms' spin on one C, it has 1 B at 1.44 Å and 3 Mg at 2.15 to 2.25 Å, where N had 1 B at 1.34 Å and 3 Mg at 2.07 to 2.14 Å. At a charge of +1, with two unpaired electrons and 55% of the atoms' spin on one C, it has 1 B at 1.46 Å and 2 Mg at 2.26 Å, where N had 1 B at 1.34 Å and 2 Mg at 2.08 Å.", "Where a closed shell's last filled and first empty orbitals lay close in energy and were at least partly localised, our DFT code relaxed it in r²SCAN both without spin and as a triplet. For the charge of +1, where they lay 0.21 eV apart, the triplet was then relaxed in VASP too, and there it lies 0.46 eV lower than the closed shell, and so takes its place. Our DFT code then ran HSE06 on both spins, each held at its own structure in r²SCAN. The higher spin's energy is VASP's for the closed shell plus our DFT code's difference, and its atoms' spins are our DFT code's, by Hirshfeld's partition. In HSE06 the triplet at +1 is 0.61 eV lower than the closed shell, and takes its place. No state with opposed spins and no net moment was sought.", "At a charge of +1, HSE06 leaves a force of 0.8 eV/Å, net of any in the perfect cell, on an atom, so that state might gain up to some tenths of an eV by relaxing.", "Each charge's spin was chosen at a k-point that splits degenerate levels, and in PBEsol unless another came close there or a triplet was run as above, so a higher one may be the true one. Only the nearest neighbours are listed, so longer bonds may be left out.", "HSE06 often makes so wide a gap too narrow, by a few tenths of an eV or, in the widest, by over 2 eV, so levels may lie further from one edge or both than is given, and one just inside the true gap may be missed."]}, "run_times": {"this_property": ["Our DFT code, HSE06 single point (48 atoms, 2×2×2 k-mesh): 2.1 min on 16 vCPUs (Intel Xeon).", "Our DFT code, r²SCAN single point with band energies (48 atoms, 3×3×3 k-mesh, bands at 4 k-points): 8 s on 16 vCPUs (AMD EPYC).", "Our DFT code, r²SCAN DFPT Γ-point phonons, permittivity and Born charges with their ground state (48 atoms, 16 k-points, further k-points of its own for the field's response): 1.8 min on 16 vCPUs (AMD EPYC).", "pydefect, finite-size charge corrections, 14 runs: 2 to 4 s each on 4 vCPUs, summing to 43 s.", "Our DFT code, r²SCAN relaxation of a supercell's atoms, to compare its spins, 2 runs (96 atoms, 1 k-point): 70 s (2 steps) and 12 min (spin-polarised, 4 steps) on 4 vCPUs (Intel Xeon).", "Our DFT code, HSE06 single point of a supercell, to compare its spins, 2 runs (96 atoms, 1 k-point): 6.3 min and 9.0 min (spin-polarised) on 4 vCPUs (Intel Xeon).", "Its runs, timed or not, include those on the perfect crystal, and the semilocal search for the defect's structures."]}}